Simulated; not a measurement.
{"material": "amorphous Ge₃₂As₂₉Se₃₉", "nominal_atomic_percent": {"As": 29.0, "Ge": 32.0, "Se": 39.0}, "how_its_cells_were_made": "A learned potential (a NEP) cooled 6 melts of about 100 atoms (starting temperature 1200 K) at 0.7 K/ps, under 0.3 GPa, and another, PET-MAD, annealed them. VASP, in r²SCAN+rVV10 without spin, then relaxed each glass's atoms and volume at 0 K. The melts were cooled under a load, which was chosen to bring six trial glasses near their measured densities. So fast a quench leaves more disorder than a real glass has, and the composition may really crystallise or unmix.", "cells": 6, "density": {"method": "The volume that VASP's r²SCAN+rVV10 gave after the learned potential's quench.", "known_error": "It was about 4% under the measured density in 32 chalcogenide glasses and films.", "g_per_cm3": 4.68}, "thermal_conductivity": {"method": "Calculated by the harmonic theory of Allen and Feldman, in r²SCAN+rVV10 without spin, by our plane-wave PAW DFT code. That relaxed each cell's atoms again at its volume, to 0.003 eV/Å, and found its force constants by perturbation theory, at 300 eV and Γ. They were interpolated to 4×4×4 wavevectors, with the long-ranged forces of the Born charges. A mode's diffusivity sums its couplings to the others by the heat flux, and we gave that sum's delta function a Gaussian's standard deviation of 0.43 to 0.46 meV, which is four spacings of the lower half of the modes. The modes have Bose–Einstein statistics, and the structure is frozen at every temperature. Anharmonicity, the long free paths of sound waves, any electrons' heat and a film's interfaces are left out.", "known_error": "It usually reads low, and it failed its check on changes. For about 35 chalcogenide glasses and films at room temperature, it gave a median of about 0.75 of the measured value, and 0.6 to 1.15 for eight in ten. Most bulk selenides read about 0.7, as did Ge₂Sb₂Te₅, the best-measured film, while one laboratory's films and two Te-rich glasses mostly read high. It followed the changes among bulk Ge–Ga–Se glasses, but among like tellurides it did worse than assuming none. Other temperatures are unchecked, and many such glasses soften or crystallise below 600 K.", "numerical_tests": "In tests on about ten chalcogenide cells, another k-point moved the value at 300 K by up to 4%, and the recommended 500 eV by about 1% at most. Leaving out the Born charges' forces lowered it by 2 to 6%. VASP's force constants, with our own sum, gave 7% more in one cell. Twice the atoms moved GeSe₂'s by −1 ± 3%.", "at_300_k_w_per_m_k": 0.186, "its_standard_error_over_the_cells": 0.006, "by_cell_at_300_k_w_per_m_k": {"1": 0.179, "2": 0.176, "3": 0.21, "4": 0.175, "5": 0.192, "6": 0.183}, "thermal_diffusivity_at_300_k_mm2_per_s": 0.128, "by_temperature_w_per_m_k": {"100 K": 0.164, "150 K": 0.176, "200 K": 0.182, "250 K": 0.184, "300 K": 0.186, "400 K": 0.187, "500 K": 0.188, "600 K": 0.189}}, "minimum_thermal_conductivity": {"method": "Cahill and Pohl's formula, for comparison, with the speeds of sound from Voigt's averages of VASP's r²SCAN+rVV10 elastic constants. For those a learned potential proposed how the ions follow a strain.", "known_error": "It reads high. For about 35 chalcogenides, the value at 300 K was a median 1.3 times the measured one, and 1.1 to 2.1 for eight in ten. Such cells' Young's moduli average about 14% under the measured ones, so the speeds are probably a little low.", "longitudinal_and_transverse_speeds_km_per_s": [2.82, 1.56], "at_300_k_w_per_m_k": 0.36, "at_high_temperature_w_per_m_k": 0.37}, "thermodynamics": {"method": "Our harmonic sums over the same r²SCAN+rVV10 modes of our DFT code, at constant volume.", "known_error": "They weren't checked against measurements. They leave out anharmonicity, expansion, the glass transition and the configurational entropy.", "heat_capacity_j_per_g_k": {"100 K": 0.22, "150 K": 0.268, "200 K": 0.291, "250 K": 0.304, "300 K": 0.311, "400 K": 0.319, "500 K": 0.322, "600 K": 0.324}, "vibrational_entropy_at_300_k_j_per_k_and_mole_of_atoms": 38.5, "zero_point_energy_mev_per_atom": 28.4}, "vibrations": {"method": "Our sums over the same harmonic r²SCAN+rVV10 modes and Allen–Feldman diffusivities of our DFT code, with the cells pooled. A participation ratio is 1 where all atoms share a mode's energy equally.", "known_error": "They weren't checked against measurements. In four cells of various glasses, VASP's wavenumbers agreed within about 5 cm⁻¹ (root mean square). So small a cell describes the lowest band poorly, and overstates a localised mode's participation ratio.", "columns": ["per cent of the modes", "their mean diffusivity in mm²/s", "per cent of the conductivity at 300 K", "their mean participation ratio at Γ", "per cent of the infrared intensity at Γ, by the Born charges of every cell"], "by_wavenumber_per_cm": {"0 to 20": [0.9, 0.898, 6.8, 0.29, 0.0], "20 to 40": [6.0, 0.37, 18.5, 0.45, 1.3], "40 to 60": [9.1, 0.268, 20.2, 0.45, 2.0], "60 to 80": [10.5, 0.208, 17.9, 0.47, 2.8], "80 to 100": [10.2, 0.163, 13.6, 0.49, 3.9], "100 to 120": [8.4, 0.122, 8.3, 0.46, 3.9], "120 to 140": [5.9, 0.083, 4.0, 0.35, 4.2], "140 to 160": [3.0, 0.035, 0.8, 0.18, 5.6], "160 to 180": [4.3, 0.031, 1.1, 0.16, 5.9], "180 to 200": [5.4, 0.029, 1.2, 0.17, 7.3], "200 to 220": [6.3, 0.023, 1.1, 0.15, 9.3], "220 to 240": [8.2, 0.028, 1.7, 0.19, 13.1], "240 to 260": [8.6, 0.037, 2.4, 0.21, 19.7], "260 to 280": [6.9, 0.03, 1.5, 0.17, 10.2], "280 to 300": [4.9, 0.022, 0.8, 0.11, 7.9], "300 to 320": [1.3, 0.01, 0.1, 0.07, 2.8]}}, "dielectric_response": {"method": "Perturbation theory in r²SCAN+rVV10 by our DFT code, on one shifted k-point, with the ions' part from the harmonic modes at Γ. One soft mode can dominate that part in a cell, so these are medians over every cell.", "known_error": "These weren't checked against measurements, and defect levels in a quenched cell's gap can inflate them. In 99 chalcogenide cells the electronic constant was a median 6% above that of a method in VASP, and the static one 9%. In every cell, the program warned that the k-points may be too few for this response.", "electronic_dielectric_constant": 10.7, "static_dielectric_constant": 15.7, "mean_born_charges_e": {"As": -0.01, "Ge": 2.05, "Se": -1.67}}, "run_times": ["r²SCAN+rVV10 relaxation, perturbation theory with a field and Allen–Feldman sums in our DFT code, 6 runs (97 to 103 atoms): 805 to 1,144 s each on 16 vCPUs (AMD EPYC)."]}